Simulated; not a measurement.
{"formula": "Mg3BiN", "space_group": "Pm-3m", "property": "point defect", "of": {"defect": "Bi on N's site"}, "method": {"name": "HSE06 supercell at one k-point, with the atoms held where r²SCAN left them after a search in PBEsol, and corrected for its size", "program": "VASP 6.6.1, with our DFT code for the band gap and the permittivities, and pydefect 0.10.1 for the correction"}, "notes": ["An electron that might trap itself beside it wasn't sought. Only the nearest neighbours are listed, so longer bonds may be left out.", "The remaining notes are on the crystal's structure and ground state.", "Without spin–orbit coupling, the gap in r²SCAN of a compound of Pb, Bi or Po can be far wider than the real one, as it is in PbTe and Bi₂Te₃.", "With spin–orbit coupling a gap in r²SCAN is usually too narrow, so it needn't be nearer the real one than the gap without."], "values": {"host_band_gap_eV": 1.26, "stable_charges": [1, 0], "transition_levels": [{"charges": "+1/0", "above_valence_band_eV": 0.15, "below_conduction_band_eV": 1.11}]}, "structure": {"cell": {"a": 4.396}, "sites": [["Mg", "3c", 0, 0.5, 0.5], ["Bi", "1a", 0, 0, 0], ["N", "1b", 0.5, 0.5, 0.5]], "relaxed_in": "r²SCAN", "starting_structure": "a calculated one from the Open Quantum Materials Database"}, "ground_state": {"method": "r²SCAN", "program": "our DFT code", "energy_above_hull_meV_per_atom": 0, "magnetic_order": "none"}, "notes_on_the_results": {"notes": ["Charges from +4 to −2 were calculated, in a supercell of 50 atoms whose images lie 9.8 Å apart. There, at one mean-value k-point, away from Γ, VASP relaxed 19 defect structures with PBEsol, and then, with r²SCAN, the best at each charge that the defect held. A relaxation stops, often at its first step in the second functional, once it is predicted to gain under 4 meV more in the first or 8 meV in the second, and that gain is counted. One that runs out of steps may have up to 50 meV left. The size correction (after Kumagai and Oba) uses a static permittivity of 27.", "VASP then ran HSE06 on three of the defect's structures and on the perfect cell, with the atoms held. Those are the states that were stable in r²SCAN or might become so, and the hybrid hasn't tested any other charge. The valence-band top is the perfect cell's highest level, moved by r²SCAN's step from its k-point to the true top, and the gap of 1.3 eV is HSE06's by our DFT code. These values leave out spin–orbit coupling, which narrows the ground state's gap by 0.41 eV.", "As the Fermi level rises through the gap, the defect's charge goes from +1 to 0. (+1/0) lies 0.15 eV above the valence-band top and 1.11 eV below the conduction-band bottom. No negative state was found to be stable in the gap.", "Counting from the valence-band top, the study from r²SCAN's energies, in the same gap, has (+1/0) at 0.23 eV.", "At a charge of 0, it has 6 Mg at 2.58 Å, where N had 6 Mg at 2.20 Å. At a charge of +1, with one unpaired electron and 72% of the atoms' spin on three Bi, it has 6 Mg at 2.58 to 2.61 Å, where N had 6 Mg at 2.20 Å."], "on_the_method": {"known_error": "This sort of defect wasn't checked systematically, but donors' levels deeper than 0.1 eV were 0.3 eV from measured ones on average, and anion vacancies' 0.5 eV."}}, "run_times": {"this_property": ["Our DFT code, r²SCAN single point (5 atoms, 108 k-points): 5 s on 4 vCPUs (AMD EPYC).", "Our DFT code, HSE06 single point with band energies (5 atoms, 256 k-points, bands at 3 k-points): 24 s on 16 vCPUs (Intel Xeon).", "Our DFT code, r²SCAN single point with band energies (5 atoms, 256 k-points, bands at 4 k-points): 8 s on 4 vCPUs (Intel Xeon).", "Our DFT code, r²SCAN DFPT Γ-point phonons, permittivity and Born charges with their ground state (5 atoms, 256 k-points, 2,048-point k-mesh for the density and further k-points of its own for the field's response): 2.0 min on 4 vCPUs (Intel Xeon).", "pydefect, finite-size charge corrections, 22 runs: 1 to 3 s each on 4 vCPUs, summing to 43 s.", "Its runs, timed or not, include those on the perfect crystal, and the semilocal search for the defect's structures."]}}